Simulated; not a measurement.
{"formula": "RbTlBeF4", "space_group": "P2_1/m", "property": "Bader charges", "method": {"name": "r²SCAN, with Bader's analysis of the density", "program": "our DFT code", "known_error": "In our tests on over 100 crystals, our DFT code's and VASP's mean charges of an element differed by 0.01 e in the median, and by about 0.3 e at most, in perchlorates, where our DFT code's match a calculation with all the electrons."}, "notes": ["A Bader charge is not an oxidation state: in a salt it's usually smaller, and in an alloy it also counts how the atoms share the space.", "Our own script averages the atoms' charges, and gives any maximum of the density on a bond between two like atoms of a non-metal or metalloid to those atoms.", "The values leave out spin–orbit coupling.", "The remaining notes are on the crystal's structure and ground state.", "Without spin–orbit coupling, the gap in r²SCAN of a halide of Tl or Pb is typically about 10% too narrow.", "With spin–orbit coupling a gap in r²SCAN is usually too narrow, so it needn't be nearer the real one than the gap without."], "values": {"mean_charges_e": {"Rb": 0.91, "Tl": 0.88, "Be": 1.78, "F": -0.89}, "mean_basin_volumes_Å3": {"Rb": 25.1, "Tl": 31.2, "Be": 1.3, "F": 16.5}}, "structure": {"cell": {"a": 5.767, "b": 5.709, "c": 7.965, "beta": 105.98}, "sites": [["Rb", "2e", 0.2146, 0.25, 0.0228], ["Tl", "2e", 0.297, 0.25, 0.5545], ["Be", "2e", 0.8081, 0.25, 0.2317], ["F", "2e", 0.6029, 0.25, 0.321], ["F", "2e", 0.7067, 0.25, 0.0298], ["F", "4f", 0.0269, 0.5309, 0.7135]], "relaxed_in": "r²SCAN", "starting_structure": "a calculated one from the Alexandria database"}, "ground_state": {"method": "r²SCAN", "program": "our DFT code", "energy_above_hull_meV_per_atom": 24, "magnetic_order": "none"}, "run_times": {"this_property": ["Our DFT code, r²SCAN single point with Bader charges (14 atoms, 160 k-points): 32 s on 4 vCPUs (Intel Xeon)."]}}